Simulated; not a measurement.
{"material": "amorphous Si₆₀La₂₁Y₁₉ oxide", "family": "silicate, aluminate and oxynitride glasses", "design": {"Al": 0, "Mg": 0, "Sr": 0, "La": 21, "Y": 19, "Sc": 0, "Ta": 0, "Ti": 0, "nitrogen": 0}, "nominal_atomic_percent": {"Si": 21.43, "La": 7.5, "Y": 6.79, "O": 64.29}, "method": "A learned potential (a NEP fitted to r²SCAN) cooled 16 melts of about 400 atoms from 3838 K at 7 K/ps in LAMMPS. Anions were kept from pairing in the melts, and any percentage of N in the name is of the anions. The densities and neighbours are the potential's, at 300 K, over the 16 that stayed amorphous. The mean coordination counts the anions around a cation, which lie within 3.2 Å of La, 2.1 Å of Si and 3 Å of Y. The neighbours are counted in the same way. The rest are means over small cells, which the potential quenched faster. r²SCAN in the DFT code relaxed the atoms without spin, in a cell whose volume the potential had set, and HSE06 was run on the result. A gap lies between a cell's highest filled and lowest empty levels at Γ, so tail and defect states count. The formation energy is from the elements' crystals and O₂ and N₂ molecules, with no correction. The quench is many orders of magnitude faster than any real melt's, and the glass has no hydrogen or pores, so a deposited film may be denser or lighter. This composition may crystallise or unmix when it is really melted.", "check_against_measurements": {"summary": "This method's density was compared with 56 measurements on bulk silicate, aluminate and oxynitride glasses, of which 23 were new after the potential's last refit. It was 4% low on average and 11% low at worst, in the only glass with Ta, and a change between two glasses was off by 3.7% (root mean square). Only one glass had Ti, and every one with nitrogen also had Mg, Sr, Sc, Y or La. The number density is the same quantity over the known mean mass, so it has the same errors. No deposited film was compared, and nor was any gap, formation energy or coordination number.", "properties": {"density": {"bar": "met", "least_change_taken_as_resolved": "8%"}, "number density": {"bar": "met", "least_change_taken_as_resolved": "8%"}}}, "density_g_per_cm3": {"mean": 3.77, "standard_error": 0.012}, "atoms_per_nm3": {"mean": 69.328, "standard_error": 0.21}, "mean_coordination": {"mean": 5.137, "standard_error": 0.01}, "formation_energy_ev_per_atom": {"mean": -3.266, "standard_error": 0.012}, "r2scan_gap_ev": {"mean": 4.521, "standard_error": 0.063}, "hse06_gap_ev": {"mean": 5.755, "standard_error": 0.093}, "each_glass_density_g_per_cm3": [3.793, 3.779, 3.839, 3.706, 3.734, 3.81, 3.79, 3.73, 3.774, 3.765, 3.735, 3.712, 3.743, 3.833, 3.853, 3.724], "neighbours": {"La": {"O": {"number": 7.162, "distance_angstrom": 2.574}}, "Si": {"O": {"number": 4.004, "distance_angstrom": 1.634}}, "Y": {"O": {"number": 6.477, "distance_angstrom": 2.36}}}, "small_cells": {"asked": 6, "relaxed": 6, "with_hse06": 6, "whose_relaxation_ended_early": 0, "with_crystalline_order": 0}, "run_times": ["a learned potential's quench at 7 K/ps in LAMMPS, 4 melts to a run, 4 runs (398 to 403 atoms): 3,933 to 5,340 s each on 4 vCPUs (AMD EPYC).", "a learned potential's quench of 6 small cells in LAMMPS (81 atoms): 224 s on 4 vCPUs (AMD EPYC).", "r²SCAN relaxation, 6 runs (79 to 81 atoms): 30 to 83 s each on 16 vCPUs (AMD EPYC, Intel Xeon).", "r²SCAN single point, 6 runs (79 to 81 atoms): 8 to 23 s each on 16 vCPUs (Intel Xeon).", "HSE06 single point, 6 runs (79 to 81 atoms): 20 to 48 s each on 16 vCPUs (AMD EPYC, Intel Xeon)."]}